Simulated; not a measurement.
{"formula": "MnPd8Bi2", "space_group": "Immm", "property": "magnetic ground state among collinear orders", "method": {"name": "r²SCAN", "program": "dft", "known_error": "On metals of V to Ni other than oxides and halides in our tests, it told rightly whether a magnet has a net moment or is an antiferromagnet in 82 of 96, made strong magnets' net moments 14% too large on average, and gave moments to 13 of 22 that have no magnetic order. Its competing phases and elements may have used any of our builds. Put on one zero, their energies agreed within 0.13 meV per atom in nine of ten, but about one magnetic run in fifty ended in another state."}, "notes": ["The moments are spins alone, and a site's is that within a sphere whose radius is about 0.4 of its atom's shortest bond.", "A label such as Pd1 counts that element's sites, in the structure's order.", "The values with spin–orbit coupling rest on a further run, with no atom moved and the spins started along c. All the others leave it out.", "Plain r²SCAN's moments in the antiferromagnetic metals that we tested were about right where the measured ones are large, but 1 to 2 μB too high where those are about 2 μB or less. Plain r²SCAN also gives moments, small or large, to many metals that have no magnetic order."], "caution": "Some of these results are doubtful; see the notes after them.", "values": {"magnetic_order": "antiferromagnetic", "kind_of_order_is_decided_in_this_method": true, "net_moment_μB_per_formula_unit": 0.0, "site_moments_μB": {"Mn": [4.26, -4.26], "Pd1": [0.06, -0.06], "Pd2": [0.09, -0.09]}, "with_spin_orbit": {"sizes_of_spin_moments_μB": {"Mn": 4.25}}, "without_it_on_the_same_k_points": {"sizes_of_spin_moments_μB": {"Mn": 4.25}}, "list_of_orders": [{"order": "the ground state's order (spins opposed in none of the Mn–Mn pairs at 4.00 Å and all at 7.48 Å)", "energy_meV_per_magnetic_atom": -30}, {"order": "spins opposed in all of the Mn–Mn pairs at 4.00 Å and half at 7.48 Å", "energy_meV_per_magnetic_atom": -12.4}, {"order": "spins opposed in none of the Mn–Mn pairs at 4.00 Å and half at 7.48 Å", "energy_meV_per_magnetic_atom": -7.7}, {"order": "parallel spins", "energy_meV_per_magnetic_atom": 0}]}, "structure": {"cell": {"a": 4.005, "b": 7.852, "c": 12.096}, "sites": [["Mn", "2a", 0, 0, 0], ["Pd", "4h", 0, 0.2547, 0.5], ["Pd", "4j", 0.5, 0, 0.1607], ["Pd", "8l", 0, 0.2495, 0.1624], ["Bi", "4i", 0, 0, 0.34]], "relaxed_in": "r²SCAN", "starting_structure": "a calculated one from the Alexandria database"}, "ground_state": {"method": "r²SCAN", "program": "dft", "energy_above_hull_meV_per_atom": 15}, "notes_on_the_results": {"notes": ["By their coarse meshes of k-points, the list's energies can be several meV off.", "Spins are parallel out to 4.00 Å, and opposed in all of the Mn–Mn pairs at 7.48 Å and in none at 7.85 Å. The spins form alternating (001) layers, 6.0 Å apart.", "This is the lowest state found from four collinear starts. The list's distances and energies, per Mn, are from rougher runs with fewer k-points, on the structure relaxed from parallel spins. With the full k-points, and relaxed only where that promised a gain, this state lies 26 meV per Mn below parallel spins. Relaxing this order promised next to no gain, so its structure is the one to which the parallel start relaxed."]}}